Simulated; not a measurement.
{"formula": "La2InGaO6", "space_group": "P2_1/c", "property": "electric field gradients and quadrupole couplings", "method": {"name": "r²SCAN", "program": "dft", "known_error": "In our tests on 74 crystals, 83 quadrupole couplings of various elements lay typically 10% from the measured ones, and within 25% four times in five, though small ones can be far off."}, "notes": ["The gradients are for atoms at rest. Vzz is the tensor's principal value of largest size. A coupling is the size of eQVzz/h, for the isotope's tabulated quadrupole moment Q (Stone, IAEA, INDC(NDS)-0833, 2021). A site's number counts its element's sites in the structure's order.", "Spin–orbit coupling is left out, which can move the gradients at and beside In. In our tests it moved some heavy elements' by next to nothing, and Bi's in Bi₂Se₃ by over half.", "The remaining notes are on the crystal's structure and ground state.", "The gap in r²SCAN is typically 20 to 30% too narrow, by our tests."], "caution": "Some of these results are doubtful; see the notes after them.", "structure": {"cell": {"a": 5.632, "b": 5.736, "c": 9.779, "beta": 124.8}, "sites": [["La", "4e", 0.2616, 0.0436, 0.7503], ["In", "2a", 0, 0, 0], ["Ga", "2d", 0.5, 0, 0.5], ["O", "4e", 0.1682, 0.0275, 0.2604], ["O", "4e", 0.2652, 0.6973, 0.048], ["O", "4e", 0.3551, 0.216, 0.051]], "relaxed_in": "r²SCAN", "starting_structure": "a calculated one from the Alexandria database"}, "values": {"sites": {"La": {"Vzz_1e21_V_per_m2": -12.6, "asymmetry": 0.16, "isotope": "139La", "quadrupole_coupling_size_MHz": 62.6, "highest_NQR_line_MHz": 13.4}, "In": {"Vzz_1e21_V_per_m2": 1.27, "asymmetry": 0.95, "isotope": "115In", "quadrupole_coupling_size_MHz": 23.8, "highest_NQR_line_MHz": 3.66}, "Ga": {"Vzz_1e21_V_per_m2": -0.93, "asymmetry": 0.45, "Vzz_axis": "towards a neighbouring O", "isotope": "69Ga", "quadrupole_coupling_size_MHz": 3.84, "highest_NQR_line_MHz": 1.98}, "O1": {"Vzz_1e21_V_per_m2": 5.7, "asymmetry": 0.05, "isotope": "17O", "quadrupole_coupling_size_MHz": 3.53, "highest_NQR_line_MHz": 1.06}, "O2": {"Vzz_1e21_V_per_m2": 5.57, "asymmetry": 0.28, "isotope": "17O", "quadrupole_coupling_size_MHz": 3.45, "highest_NQR_line_MHz": 1.02}, "O3": {"Vzz_1e21_V_per_m2": 5.49, "asymmetry": 0.3, "isotope": "17O", "quadrupole_coupling_size_MHz": 3.4, "highest_NQR_line_MHz": 1.0}}}, "ground_state": {"method": "r²SCAN", "program": "dft", "energy_above_hull_meV_per_atom": 24, "magnetic_order": "none"}, "notes_on_the_results": {"notes": ["By Löwdin's projections, Ga's p orbital along the axis of Vzz holds 0.46 electrons, and the two across it 0.46 each on average. These counts move charge from anions to cations, so they compare only between sites with like neighbours, and to about 0.03 electron. In our tests an imbalance of under 0.2 electron followed the gradient poorly.", "Where the asymmetry is near 1, Vzz's sign and axis say little."]}, "run_times": {"this_property": ["r²SCAN single point with electric field gradients (20 atoms, 150 k-points): 11 s on 16 vCPUs (AMD EPYC).", "r²SCAN single point (20 atoms, 150 k-points): 15 s on 16 vCPUs (AMD EPYC).", "Together these used 6.9 vCPU-minutes."]}}